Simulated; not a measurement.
{"formula": "Y2Zn12Ga5", "space_group": "R-3m", "property": "optical response and colour of a metal", "method": {"name": "r²SCAN", "program": "dft", "known_error": "In our tests on 21 metals, its reflectance near 633 nm missed the measured one by 4 percentage points in the median, but by 19 to 28 in copper, TiN and AuAl₂, and in an earlier test by 38 in VN."}, "notes": ["The spectrum is that of independent particles, without local fields or spin–orbit coupling. The free electrons' damping isn't calculated, but taken as 0.1 eV. The transitions between bands are smeared by 0.1 eV, and their lifetimes, which would smooth peaks and dips, are left out.", "A reflectance is a flat surface's at normal incidence, and the colour is that of its mirror reflection in daylight. They and ε are means over polarisations. The film is free-standing and has that mean ε, and the sunlight is AM1.5G. The sphere is far smaller than the wavelength, and a value for a range is a mean over photon energy. The dip is the lowest clear local minimum from 390 to 750 nm, and its place is only rough.", "The lowest plasmon is taken as the first energy at which ε₁ rises through zero with an ε₂ under 2, or under 5 if that zero is sharp. The strongest peak of energy loss can lie far higher. Over 8 eV ε₁ often grazes zero, so the plasmon can be many eV wide, and another zero could have counted. Its energy hasn't been tested against measurement."], "values": {"unscreened_plasma_energy_of_free_electrons_eV": 4.29, "least_unscreened_plasma_energy_over_polarisations_eV": 3.58, "polarisation_of_plasmon_and_onset": "across c", "lowest_plasmon_eV": 13.25, "interband_onset_eV": null, "reflectance_percent": {"450 nm": 72, "550 nm": 67, "633 nm": 68, "650 nm": 68}, "permittivity_at_633_nm": {"ε1": -10, "ε2": 35}, "dip_in_reflectance": {"wavelength_nm": 560, "reflectance_percent": 67}, "interband_ε2": {"0.5 eV": 139, "0.75 eV": 88, "1 eV": 62, "1.25 eV": 50, "1.5 eV": 44, "2 eV": 34, "3 eV": 20, "5 eV": 4.6}, "plasmonic_quality_−ε1/ε2_at_633_nm": 0.3, "colour_CIELAB": {"L*": 86, "a*": 1, "b*": -3, "C*": 3}, "sunlight_absorbed_by_an_opaque_piece_percent": 29, "daylight_through_a_10_nm_film_percent": 11, "width_of_hyperbolic_range_eV": 0.0, "absorption_of_a_small_sphere_in_water_um2_per_um3": {"400 to 700 nm": 7.8, "700 to 1350 nm": 2.8}, "mean_interband_ε2_from_800_to_2500_nm": 71}, "structure": {"cell": {"a": 9.196, "c": 12.704}, "sites": [["Y", "6c", 0, 0, 0.3323], ["Zn", "18f", 0.3204, 0, 0], ["Zn", "18h", 0.1586, 0.8414, 0.4939], ["Ga", "6c", 0, 0, 0.0979], ["Ga", "9d", 0.5, 0, 0.5]], "relaxed_in": "r²SCAN", "starting_structure": "a calculated one from the Alexandria database"}, "ground_state": {"method": "r²SCAN", "program": "dft", "energy_above_hull_meV_per_atom": 79, "magnetic_order": "none"}, "notes_on_the_results": {"notes": ["The free electrons' plasma energy is 4.29 eV (4.6 across c and 3.6 along c). The plasmon is given for light polarised across c, where the crystal conducts best. With the transitions between bands, the lowest plasmon lies at 13.25 eV, where that polarisation's ε₁ rises through zero and ε₂, with the free electrons' part, is 0.50.", "For light polarised across c, the ε₂ of the transitions between bands is already over 1 at 0.3 eV, the lowest energy that is looked at, so no onset is given. A clear window, in which it stays under 1 just above the plasmon, is looked for only where the plasmon lies under 5 eV.", "At 633 nm, depending on the polarisation, it reflects 70% across c and 63% along c, a contrast of 6 points by the unrounded values.", "The absorption of a small sphere of it in water has no strong, clear peak between 0.5 and 5 eV, but rises to 58 μm² per μm³ by 5 eV. The sphere's plasmon needs ε₁ near −3.5 and a small ε₂.", "From 1.37 eV to 1.70 eV, ε₁ is negative for one polarisation and positive for another, and that is the widest of several such stretches. But to count as hyperbolic it has to be larger in size than ε₂ in both, and no such range is 0.05 eV wide. Within that stretch it comes nearest at 1.52 eV, where ε is −18 + 46i across c and 4.7 + 39i along c."]}, "run_times": {"this_property": ["r²SCAN single point with independent-particle optics (19 atoms, 200 k-points, 223 bands, k·p interpolation between the k-points): 5.5 min on 4 vCPUs (Intel Xeon)."]}}